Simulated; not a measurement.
{"formula": "MoTeSe", "space_group": "R3m", "property": "spin–orbit splittings at the band edges", "method": {"name": "r²SCAN with spin–orbit coupling", "program": "dft", "known_error": "In our tests on 11 semiconductors with no atom heavier than tellurium, r²SCAN's split-off energies were typically 5% under the measured ones (in Carrier and Wei, arXiv:cond-mat/0403409), while its gaps are usually too narrow, and its spin splittings have had only one test against measurement (Sakano et al., arXiv:1205.3005)."}, "notes": ["The bands, and so the gap, were made self-consistent with spin–orbit coupling, with no atom moved.", "Coordinates of k are in the reciprocal axes of the conventional cell.", "The remaining notes are on the crystal's structure and ground state.", "Without spin–orbit coupling, a narrow gap in r²SCAN+rVV10 of a compound of Sb, Te, Hg or Tl can be too wide as well as too narrow."], "values": {"r²SCAN_gap_without_the_coupling_eV": 0.84, "r²SCAN_gap_with_the_coupling_eV": 0.83, "valence_top_at": "zone-boundary point k = (0, 0, 1.5)", "conduction_bottom_at": "near k = (0.2, 0.2, 0)", "valence_spin_splitting_meV": 0, "valence_spin_splitting_coefficient_α_eV_Å": 0.05, "conduction_spin_splitting_meV": 19}, "structure": {"cell": {"a": 3.426, "c": 20.349}, "sites": [["Mo", "3a", 0, 0, 0], ["Te", "3a", 0, 0, 0.4245], ["Se", "3a", 0, 0, 0.2547]], "relaxed_in": "r²SCAN+rVV10", "starting_structure": "a calculated one from the Open Quantum Materials Database"}, "ground_state": {"method": "r²SCAN+rVV10", "program": "dft", "energy_above_hull_meV_per_atom": 25, "magnetic_order": "none"}, "notes_on_the_results": {"notes": ["Without the coupling, neither edge is a threefold level that lies clear of the other bands, so no split-off energy is given.", "Spins at the valence edge: the band's two branches lie within 1 meV of each other. Near the zone-boundary point k = (0, 0, 1.5) they part by 2αk, with a linear coefficient α of 0.05 eV Å across [0 0 1] and next to nothing along it. The spins circle round the point at right angles to k, in Rashba's pattern. Their component along any one axis makes up at most 50% of their squared length, with each direction of k weighted by its splitting squared. Rashba's pattern makes up 100% of the spins' squared length, with the same weights.", "Spins at the conduction edge: the band's two branches lie 19 meV apart. The edge is a valley away from the k-points at which time reversal makes them meet, so it has no linear coefficient."]}, "run_times": {"this_property": ["r²SCAN single point, 2 runs (3 atoms): 7 s (196 k-points) and 9 s (578 k-points) on 4 vCPUs (AMD EPYC).", "r²SCAN single point with band energies, 3 runs (3 atoms, 432 k-points): from 7 s (bands at 33 k-points) to 14 s (bands at 209 k-points) on 4 vCPUs (AMD EPYC), summing to 30 s.", "r²SCAN+SOC single point with band energies (3 atoms, 256 k-points, with a search for the band edges over many further k-points): 20 s on 4 vCPUs (AMD EPYC).", "Together these used 4.4 vCPU-minutes."]}}